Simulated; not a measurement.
{"material": "bilayer HfGeTe", "family": "van der Waals bilayers", "design": {"layer": "HfGeTe"}, "joint": "bilayer HfGeTe", "method": "Two layers in vacuum, at 0 K, with their atoms and lattice relaxed in r²SCAN+rVV10 (PAW, 500 eV, and 700 eV for the lattice). They are also pressed up to 1.2 Å closer and relaxed again, and the lower minimum is kept. Stiffnesses are those between the layers' centres of mass, with each plane of atoms free to move as a whole, and that for shear is the mean of two directions. The parted layers keep the joint's lattice. Where a crystal has two unlike gaps that alternate, only one is calculated. Band gaps are found on a k-mesh, where any spin–orbit shift is r²SCAN's, and any shift to HSE06 is interpolated from a mesh that may be coarser. Energies and forces have no spin–orbit coupling or dipole correction. No other stacking, magnetic order or charge-density wave is sought.", "check_against_measurements": {"summary": "Against the shear modes of few-layer graphene, hBN and 18 stacks of chalcogenides, measured by Raman scattering or pump and probe, the mean shear stiffness was 38% off in a change between two of them, and it met the check's bar only without Bi₂Te₃ (Zhao et al., 2014), which had been set aside beforehand. It was too low in every case, and by 26 to 62% in the tellurides, among them MnBi₂Te₄ (Bartram et al., 2022), the only magnet or ternary, and one crystal's softer direction was threefold off (Froehlicher et al., 2017). Against breathing modes the normal stiffness was too low in 17 of 20 crystals, and most of its error is from Bi₂Te₃ and MnBi₂Te₄, whose measurements others contradict. The gap was 0.15 Å wider on average than 26 bulk crystals' (Crystallography Open Database), or 0.08 Å without the four whose outermost atoms are pnictogens. The work of separation missed its bar, and at 0.19 J/m² off in a change did no better than predicting none.", "properties": {"shear stiffness": {"bar": "met", "least_change_taken_as_resolved": "40%"}, "normal stiffness": {"bar": "missed, with an error in a change of 76% on all 20 crystals, against a bar of 28%, and 104% for predicting no change", "least_change_taken_as_resolved": "80%"}, "gap between the layers": {"bar": "missed, with an error in a change of 0.33 Å, against a bar of 0.15, and 0.64 for predicting no change", "least_change_taken_as_resolved": "0.35 Å"}}, "failed": {"work of separation": "an error in a change of 0.19 J/m², against a bar of 0.10 and 0.19 for predicting no change"}}, "start": "The layers began as they lie in a library's structure of the crystal, which a learned potential had relaxed. Their gap began at 3.30 Å. Once relaxed, they were pressed 1.2 Å closer and relaxed again, which led to the same energy, within 0.002 J/m².", "spins": "The calculation has no spin polarisation.", "k_mesh": [15, 15], "values": {"normal_stiffness_GPa_per_nm": 35.7, "breathing_mode_per_cm": 14.8, "breathing_mode_share_of_rigid_motion": 0.99, "shear_stiffness_GPa_per_nm": 35.2, "shear_modes_per_cm": [14.7, 14.7], "gap_between_outermost_nuclei_angstrom": 3.029, "nearest_atoms": "Te–Te", "nearest_distance_angstrom": 4.01, "work_of_separation_J_per_m2": 0.429, "rigid_pull_angstrom_and_J_per_m2": [[-0.3645, 0.0426], [-0.1845, 0.0096], [-0.0045, 0.0], [0.1755, 0.0068], [0.3555, 0.0253], [0.5355, 0.0513], [0.7155, 0.0817], [0.8955, 0.1137], [1.0755, 0.1456]], "one_layer_as_it_lies_in_the_joint": {"method": "r²SCAN+rVV10 without spin–orbit coupling", "band_gap_eV": 0}, "bilayer": {"method": "r²SCAN+rVV10 without spin–orbit coupling", "band_gap_eV": 0}}, "structure_before_relaxing": {"lattice_angstrom": [[3.7543, 0.0, 0.0], [0.0, 3.7543, 0.0], [0.0, 0.0, 32.4]], "symbols": ["Hf", "Ge", "Ge", "Te", "Hf", "Te", "Hf", "Ge", "Ge", "Te", "Hf", "Te"], "positions_angstrom": [[0.0, 1.877, 8.967], [0.0, 0.0, 11.102], [1.877, 1.877, 11.102], [1.877, 0.0, 7.655], [1.877, 0.0, 13.237], [0.0, 1.877, 14.549], [0.0, 1.877, 19.163], [0.0, 0.0, 21.298], [1.877, 1.877, 21.298], [1.877, 0.0, 17.851], [1.877, 0.0, 23.433], [0.0, 1.877, 24.745]], "layer": [0, 0, 0, 0, 0, 0, 1, 1, 1, 1, 1, 1]}, "structure": {"lattice_angstrom": [[3.718, 0.0, 0.0], [0.0, 3.718, 0.0], [0.0, 0.0, 32.4]], "symbols": ["Hf", "Ge", "Ge", "Te", "Hf", "Te", "Hf", "Ge", "Ge", "Te", "Hf", "Te"], "positions_angstrom": [[0.0, 1.859, 9.126], [0.0, 0.0, 11.244], [1.859, 1.859, 11.244], [1.859, 0.0, 7.774], [1.859, 0.0, 13.367], [0.0, 1.859, 14.688], [0.0, 1.859, 19.037], [0.0, 0.0, 21.16], [1.859, 1.859, 21.16], [1.859, 0.0, 17.717], [1.859, 0.0, 23.279], [0.0, 1.859, 24.63]], "layer": [0, 0, 0, 0, 0, 0, 1, 1, 1, 1, 1, 1]}, "run_times": ["r²SCAN+rVV10 relaxation of the lattice in the DFT code, 2 runs (12 atoms): 190 to 221 s each on 16 vCPUs (AMD EPYC, Intel Xeon).", "r²SCAN+rVV10 relaxation (12 atoms): 21 s on 16 vCPUs (AMD EPYC).", "r²SCAN+rVV10 relaxation, 2 runs (6 atoms): 153 to 157 s each on 4 vCPUs (AMD EPYC).", "r²SCAN+rVV10 single points, 7 runs (12 atoms): 14 to 432 s each on 16 vCPUs (AMD EPYC, Intel Xeon).", "r²SCAN+rVV10 band edges, 2 runs (6 to 12 atoms): 11 to 17 s each on 16 vCPUs (AMD EPYC)."]}